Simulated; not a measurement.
{"formula": "CaY2S4", "space_group": "Cmcm", "property": "Bader charges", "method": {"name": "r²SCAN, with Bader's analysis of the density", "program": "our DFT code", "known_error": "In our tests on over 100 crystals, our DFT code's and VASP's mean charges of an element differed by 0.01 e in the median, and by about 0.3 e at most, in perchlorates, where our DFT code's match a calculation with all the electrons."}, "notes": ["A Bader charge is not an oxidation state: in a salt it's usually smaller, and in an alloy it also counts how the atoms share the space.", "Our own script averages the atoms' charges, and gives any maximum of the density on a bond between two like atoms of a non-metal or metalloid to those atoms.", "The remaining notes are on the crystal's structure and ground state.", "The gap in r²SCAN is typically 20 to 30% too narrow, by our tests."], "caution": "The crystal's structure or ground state is in some doubt; see the notes after the results.", "structure": {"cell": {"a": 3.897, "b": 12.9, "c": 13.263}, "sites": [["Ca", "4c", 0, 0.1137, 0.25], ["Y", "8f", 0, 0.3662, 0.0715], ["S", "4a", 0, 0, 0], ["S", "4c", 0, 0.4611, 0.25], ["S", "8f", 0, 0.2727, 0.6177]], "relaxed_in": "r²SCAN", "starting_structure": "a calculated one from the Alexandria database"}, "values": {"mean_charges_e": {"Ca": 1.56, "Y": 2.04, "S": -1.41}, "mean_basin_volumes_Å3": {"Ca": 14.1, "Y": 14.3, "S": 31.0}}, "ground_state": {"method": "r²SCAN", "program": "our DFT code", "energy_above_hull_meV_per_atom": 15, "magnetic_order": "none"}, "notes_on_the_results": {"notes": ["The remaining notes are on the crystal's structure and ground state.", "The crystal lies 15 meV per atom above another structure of this formula, one from the Materials Project in space group Pnma."]}, "run_times": {"this_property": ["Our DFT code, r²SCAN single point with Bader charges (14 atoms, 180 k-points): 21 s on 4 vCPUs (AMD EPYC)."]}}